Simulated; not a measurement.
{"title": "Selective deposition: Ru(tmm)(CO)₃ [tricarbonyl(trimethylenemethane)ruthenium] on a layer of the inhibitor BuSH [butanethiol] on amorphous HfO₂ with 6.7 F per nm²", "layer": {"each_molecule_binds_by": "BuSH + F* → C₄H₉S* + HF", "molecules_in_the_full_cell": 5, "molecules_per_nm2": 4.2, "note": "The layer is taken as given here, whether or not it would form and last at a process's temperature."}, "notation": "A star marks what is bound to the surface, and an inhibitor's group is written as its formula in square brackets.", "series": [{"series": "Selective deposition: Ru(tmm)(CO)₃ [tricarbonyl(trimethylenemethane)ruthenium] on a layer of BuSH [butanethiol] on each surface", "what_changes": "the surface"}, {"series": "Selective deposition: each precursor on a layer of BuSH [butanethiol] on amorphous HfO₂ with 6.7 F per nm²", "what_changes": "the precursor"}, {"series": "Selective deposition: Ru(tmm)(CO)₃ [tricarbonyl(trimethylenemethane)ruthenium] on a layer of each inhibitor on amorphous HfO₂ with 6.7 F per nm²", "what_changes": "the inhibitor"}], "method": {"slab": "The slab was cut from a glass that the learned potential PET-MAD-S 1.6 quenched from the melt, and that r²SCAN+rVV10 relaxed to zero stress. Its lower part is held, and carries three split water molecules. That potential placed the water, and annealed the slab, and r²SCAN+rVV10 then chose among several forms. The top's F atoms took the places of the hydroxyls from four split water molecules. Learned potentials proposed the layer's packing. For this record DFT relaxed all but the 49 held atoms of the slab's 162 (Hf₂₈C₂₀H₅₁S₅O₅₅F₃), in a periodic cell of 11.05 by 10.82 Å at 92° (1.19 nm²) that is 35 Å high. Those atoms and that height are the full layer's.", "dft": "Plane-wave PAW DFT, with a cutoff of 570 eV (around which the plane waves fade out), the Γ point alone, Gaussian smearing of 0.01 eV and a dipole correction. Each gas is one molecule in a box, at the same cutoff. Structures were converged on r²SCAN+rVV10's own forces, to 0.05 eV/Å, or at worst 0.1, unless a doubt says otherwise, by our optimiser, in which a learned potential only chooses the next point. Each energy is then a single point with a search for lower electronic states, magnetic ones included. The values in HSE06-D3(BJ), optB88-vdW, rev-vdW-DF2 and ωB97M-V are such single points on r²SCAN+rVV10's structures, and not those methods' own minima or saddles.", "search": "The structures were proposed by the potential PET-MAD (PET-MAD-S 1.6, learned from r²SCAN without spin), with D3(BJ) added. For binding, the whole precursor was dropped on the layer from up to 32 starts, and the lowest were briefly annealed with the layer. A reaction's own start counts as bound too, unless the potential's way in to it has a hump that would hinder it. A lower start behind such a hump is noted, or listed as a reaction if it binds by over 1.8 eV. Each search's energies count from the lowest, in DFT, of a few forms of the layer alone, among them any lower one that it had itself made. These reactions were searched, unless a note says otherwise: the sort that is fastest on the clean face and up to two others, at the roomiest places that the layer leaves, and the likeliest of a few sorts of attack on the inhibitor. For each, the precursor was lowered into the layer from up to 32 starts, held with its bonds half made, and annealed. The lowest structures were climbed to saddles, or scanned along those bonds. Where the top was low, the precursor was also drawn back out by stages, to look for a higher point on its way in. DFT then converged the best path's top and its products, but didn't follow the path between them. A saddle has a negative curvature in DFT along the reacting bonds, and may have soft unstable motions besides. Where none was reached, the top is a structure that springs held, without the springs' energy, which can lie above or below the true saddle. Where the way in has a top too, the values are for the one whose free energy at 500 K is estimated to be higher, and each rate takes whichever is higher by its own method and temperature. A second learned potential also annealed some of the best structures, and its structure is used where DFT found that clearly lower. Where that had lowered a saddle much, its products were also relaxed from there, and are given if they're clearly lower. A lower pose or path, or another reaction altogether, may exist.", "states": "All of these are r²SCAN+rVV10's, unless a key names another method. An atom's number is its place in the cell, and a bonded neighbour is any atom within about 1.3 times the sum of the covalent radii, which at a saddle can be a mere contact. Energies count from the surface before the step, with any arriving gas far away. A slab's gap and edges are those of the whole thin slab at its k-points, surface states and underside included, so they aren't the material's own. The dipole is the whole cell's, and is positive where its positive end is on top. The room above a site is the mean distance to the inhibitors' nearest heavy atom from points 1.5, 3 and 4.5 Å above it, each counted up to 6 Å. Positions are those of the precursor and the atoms that hold it, with the vacuum along +z.", "rates": "Rates are by transition-state theory, from each named method's energies on r²SCAN+rVV10's structures, with a value for each temperature. The spread is the range of the methods' logarithms. rev-vdW-DF2 and optB88-vdW are close kin, so their agreement shows little. Gases are ideal, with their translation, rigid rotation, symmetry number and spin. Estimated vibrations come from a rule of ours, which turns a gas's rigid motions into soft vibrations and is fitted to calculated ones, so their prefactors are only typical ones. On 919 calculated states, most of them outside that fit, it misses the free energy's thermal part by 12% on average (about 13-fold in a rate at 280 °C), and by far more with bulky ligands, so it's shifted to match a like calculated state where there is one. For a bulky precursor that is bonded or reacting on an insulator's layer, that shift instead comes from fits of ours to how tightly its structure is held, made on about 4,000 calculated states. With each face left out in turn, they miss those states' thermal part by 5% on average (about threefold in a rate at 250 °C). They're less sure in the most crowded states, and at a top that is no saddle. Every site is taken to cover 0.2 nm², to match the calculated one, to ignore its neighbours and to trap each molecule that strikes it while it's empty. Desorption follows from that by detailed balance. “At once” marks a constant over kT/h, about 10¹³ s⁻¹, where this theory fails and no spread is given. A reaction's rate is how fast an unreacted site is converted for good, if that were its only reaction. A product can fall back until its by-product leaves, or until a further step uses it up, which is assumed to take a second. Only the time that a site spends unreacted is counted, so a rate can exceed that step's. The rate includes the wait for a molecule, so it can't exceed the collisions, and methods that all reach that limit may still differ on the barrier. Tunnelling, other conformers and a weakly bound molecule's free gliding are left out, so the spread isn't the whole error. These are single steps on an ideal face, and not rates of growth."}, "known_errors": ["This method's transition states missed our check against measurements: r²SCAN+rVV10 put 18 of 19, mostly of small molecules on silicon and metals, lower against the gas than experiments do, and was off by 0.38 eV on average (76% of their mean size, or 3.7 decades in a rate at 250 °C), and rev-vdW-DF2 by 0.30 eV (59%). A second check judged r²SCAN+rVV10's mean errors by pass marks that we fixed beforehand. Its measurements are mostly of small molecules, and its desorptions mostly of weakly bound ones, near 200 K. The 55 free-energy barriers to desorption from metals were 22% off, mostly too high, which passes, but is no better than guessing one value for all (rev-vdW-DF2 was 30% off, mostly too low, and misses). Without Au and Ag r²SCAN+rVV10's error is 32%, which would miss. The 31 on bare oxides and graphite were 18% off, which passes (rev-vdW-DF2 was 29% off, and misses). The 20 prefactors of desorption were 1.5 decades off, mostly too high, which only just passes, but is no better than guessing one value for all. The 16 free-energy barriers to a first reaction on metals were 26% off, mostly too low, which misses (rev-vdW-DF2 was 26% off, mostly too low, and misses). The 14 free-energy barriers to a layer's decomposition on metals were 51% off, mostly too high, which misses, and is no better than guessing one value for all (rev-vdW-DF2 was 50% off, and misses). The worst was four times too high, in a perfect layer that left its fragments no free site, and 3 more layers gave no value. The 10 chances that a precursor reacts at a collision were 4.2 decades off, too high in 8, which misses, and is no better than guessing one value for all (rev-vdW-DF2 was 4.0 decades off, too high in 8, and misses). About half of those references are our estimates from the dose that saturates a face, whereas the calculation is for its best site. The 12 chances that H₂ or CH₄ reacts at a collision with a metal were 1.6 decades off, too high in 12, which passes (rev-vdW-DF2 was 1.0 decades off, too high in 10, and passes). The 43 full layers' densities were 27% off, which misses. On metals the outcome was right for 42 of 43 molecules that react on heating, and 18 of 27 that leave whole, which misses. Another 5 of its slowest cases hadn't ended. No rate was checked for a precursor of Mo, Ru or Hf, on a native oxide, or for any precursor on a layer.", "The layer is one packing in a small periodic cell, on an ideal slab, and a missing molecule repeats in every cell. A real layer has a range of gaps, and boundaries and dirt, and can spread aside to make room. A co-reactant can also change it, as by hydrolysing a silane's remaining ligands. So these numbers don't say whether a real film grows. No barrier in a layer has been checked against a measurement.", "Forty cases on layers were searched again, from another seed and with twice the effort. In r²SCAN+rVV10, 76 bound states moved by 0.06 eV on average (5% of the binding), and three were lower by 0.2 to 0.9 eV. 126 reactions' tops moved by 0.15 eV (13% of their mean distance from the gas's level): 12 were lower by 0.2 to 1.3 eV, and 14 higher by 0.2 to 1.0. So the fastest rate at 250 °C moved over a hundredfold on 17 of 75 faces. Both searches share their potentials and their rules for sites, and can miss the same path.", "Outside the rates, energies are electronic ones, extrapolated to no smearing, with no zero-point, thermal or entropy terms and no spin–orbit coupling. They hold for this slab and coverage, and the slab's size wasn't varied for this case.", "These are calculated steps on ideal slabs, and no forecast of whether or where a film grows, even where the methods agree. A rule that we built on such steps called 22 of 50 published cases of selective deposition rightly (44%), where always saying “no selectivity” gets 25.", "The fluorinated HfO₂ slab isn't in its lowest form. The values here count from the slab as it was prepared, unless they say otherwise."], "doubts": ["This is one patch of 1.2 nm² of one glass, whose sites differ from each other and from other patches'."], "on_the_full_layer": {"the_layer_alone": {"room_above_the_roomiest_site_Å": 2.7, "gap_eV": {"r²SCAN+rVV10": 3.22, "HSE06-D3(BJ)": 4.09}, "band_edges_from_the_vacuum_eV": {"r²SCAN+rVV10": {"highest_filled": -5.3, "lowest_empty": -2.08}, "HSE06-D3(BJ)": {"highest_filled": -5.8, "lowest_empty": -1.7}}, "dipole_e_Å": 0.23}, "binding": {"value": {"quantity": "adsorption energy of the whole precursor, which is negative where it binds", "eV": {"r²SCAN+rVV10": -0.69, "HSE06-D3(BJ)": -0.69, "optB88-vdW": -0.88, "rev-vdW-DF2": -0.6, "ωB97M-V": -0.76}, "agreement": "The slab's 5 methods with dispersion agree on the sign, and span 0.28 eV, or 41% of r²SCAN+rVV10's value."}, "held_by": "no bond or hydrogen bond, going by distances", "shortest_distances_Å": {"its H to an inhibitor's H": 2.26}, "height_of_its_Ru_above_the_undisturbed_layer's_highest_heavy_atom_Å": 0.5, "bader_charge_of_the_bound_molecule_e": -0.01}, "reactions": [{"sort": "loss of its CO to the gas", "equation": "Ru(tmm)(CO)₃ → Ru(tmm)(CO)₂* + CO"}, {"sort": "an attack at a lone pair of the inhibitor's S", "equation": "[C₄H₉S]* + Ru(tmm)(CO)₃ → [C₄H₉S]Ru(tmm)(CO)₂* + CO", "outcome": "DFT converged a saddle. On the way in between the inhibitors, the potential found no hump that lay above both its own top of the reaction and a level 1.1 eV under the gas.", "doubts": ["Some of these results are doubtful; see the notes after them."], "values": [{"quantity": "energy of the saddle, from the layer and the gas apart", "eV": {"r²SCAN+rVV10": 1.63, "HSE06-D3(BJ)": 1.65, "optB88-vdW": 1.35, "rev-vdW-DF2": 1.76, "ωB97M-V": 1.37}, "agreement": "The slab's 5 methods with dispersion agree on the sign, and span 0.41 eV, or 25% of r²SCAN+rVV10's value."}, {"quantity": "barrier, from the bound precursor to the saddle", "eV": {"r²SCAN+rVV10": 2.32, "HSE06-D3(BJ)": 2.33, "optB88-vdW": 2.23, "rev-vdW-DF2": 2.36, "ωB97M-V": 2.13}, "agreement": "The slab's 5 methods with dispersion span 0.23 eV, or 10% of r²SCAN+rVV10's value."}, {"quantity": "reaction energy with all the products on the surface, from the layer and the gas apart", "eV": {"r²SCAN+rVV10": 1.25, "HSE06-D3(BJ)": 1.22, "optB88-vdW": 1.0, "rev-vdW-DF2": 1.41, "ωB97M-V": 0.9}, "agreement": "The slab's 5 methods with dispersion agree on the sign, and span 0.51 eV, or 41% of r²SCAN+rVV10's value."}, {"quantity": "reaction energy with its last product in the gas, from the layer and the gas apart", "eV": {"r²SCAN+rVV10": 1.43, "HSE06-D3(BJ)": 1.4, "optB88-vdW": 1.25, "rev-vdW-DF2": 1.57, "ωB97M-V": 1.09}, "agreement": "The slab's 5 methods with dispersion agree on the sign, and span 0.48 eV, or 34% of r²SCAN+rVV10's value."}], "states": [{"state": "the reaction's top", "energy_eV": 1.63, "lengths_Å": {"Ru163–S125": 3.16, "Ru163–C174": 2.91}, "height_of_its_Ru_above_the_undisturbed_layer's_highest_heavy_atom_Å": -1.2, "bonded_neighbours_Å": {"S125": "C124 1.84, Hf55 2.55", "Ru163": "C176 1.87, C178 1.88, C165 2.08, C167 2.14, C166 2.28, C164 2.29", "C174": "O175 1.13"}, "bader_charges_e": {"S125": -0.57, "Ru163": 0.84, "C174": 1.15}, "gap_eV": {"r²SCAN+rVV10": 2.62, "HSE06-D3(BJ)": 3.44}, "dipole_e_Å": 0.1}, {"state": "the products on the surface", "energy_eV": 1.25, "lengths_Å": {"Ru163–S125": 2.55, "Ru163–C174": 6.55}, "height_of_its_Ru_above_the_undisturbed_layer's_highest_heavy_atom_Å": -1.5, "bonded_neighbours_Å": {"S125": "C124 1.83, Ru163 2.55, Hf55 2.64", "Ru163": "C178 1.87, C176 1.87, C165 2.08, C167 2.19, C166 2.27, C164 2.29, S125 2.55", "C174": "O175 1.13"}, "bader_charges_e": {"S125": -0.55, "Ru163": 0.84, "C174": 1.21}, "gap_eV": {"r²SCAN+rVV10": 2.66, "HSE06-D3(BJ)": 3.52}, "dipole_e_Å": -0.06}, {"state": "the surface without what leaves", "energy_eV": 1.43, "lengths_Å": {"Ru163–S125": 2.55}, "height_of_its_Ru_above_the_undisturbed_layer's_highest_heavy_atom_Å": -1.5, "bonded_neighbours_Å": {"S125": "C124 1.83, Ru163 2.55, Hf55 2.64", "Ru163": "C178 1.87, C176 1.87, C165 2.08, C167 2.19, C166 2.27, C164 2.29, S125 2.55"}, "bader_charges_e": {"S125": -0.55, "Ru163": 0.84}, "gap_eV": {"r²SCAN+rVV10": 2.66, "HSE06-D3(BJ)": 3.52}, "dipole_e_Å": -0.07}], "positions_Å": {"the reaction's top": "Hf55 4.53 5.31 17.09; C124 5.39 3.28 19.80; S125 4.16 4.63 19.52; Ru163 1.92 3.33 21.33; C164 2.58 2.56 23.39; C165 2.22 1.59 22.42; C166 3.11 1.38 21.33; C167 0.83 1.63 22.03; H168 1.88 2.81 24.18; H169 3.63 2.72 23.61; H170 2.83 0.68 20.55; H171 4.17 1.50 21.50; H172 0.51 0.96 21.23; H173 0.08 1.85 22.78; C174 3.28 5.41 22.84; O175 2.97 5.85 23.84; C176 0.57 4.42 22.01; O177 -0.38 4.87 22.50; C178 1.35 3.48 19.55; O179 0.94 3.61 18.48"}, "notes_on_the_results": {"doubts": ["Its saddle wasn't followed down to the reactants and the products."]}}], "rates": {"celsius": [150, 250, 350], "gas_pressure_Pa": 10, "log10_collisions_with_a_site_per_second": [4.2, 4.2, 4.1], "the_whole_molecule": {"vibrations": "estimated", "entropy_of_adsorption_J_per_mol_K_at_250_C_and_1_bar": -184, "desorption": {"log10_prefactor_per_second_at_250_C": 17.6, "arrhenius_activation_energy_eV_at_250_C": {"r²SCAN+rVV10": 0.58, "rev-vdW-DF2": 0.49, "optB88-vdW": 0.77, "HSE06-D3(BJ)": 0.57, "ωB97M-V": 0.65}, "log10_rate_constant_per_second": {"r²SCAN+rVV10": [10.7, 12.0, 12.9], "rev-vdW-DF2": [11.7, 12.8, "at once"], "optB88-vdW": [8.4, 10.2, 11.4], "HSE06-D3(BJ)": [10.7, 12.0, 12.9], "ωB97M-V": [9.8, 11.3, 12.3], "spread": [3.3, 2.6, null]}}, "log10_share_of_sites_taken_if_it_did_not_react": {"r²SCAN+rVV10": [-6.5, -7.8, -8.8], "rev-vdW-DF2": [-7.5, -8.7, -9.4], "optB88-vdW": [-4.2, -6.0, -7.2], "HSE06-D3(BJ)": [-6.5, -7.9, -8.8], "ωB97M-V": [-5.6, -7.1, -8.2], "spread": [3.3, 2.7, 2.2]}}, "reactions": [{"equation": "Ru(tmm)(CO)₃ → Ru(tmm)(CO)₂* + CO"}, {"equation": "[C₄H₉S]* + Ru(tmm)(CO)₃ → [C₄H₉S]Ru(tmm)(CO)₂* + CO, where the inhibitor's group is in square brackets", "vibrations": "estimated", "over_its_transition_state_from_the_bound_molecule": {"log10_prefactor_per_second_at_250_C": 12.2, "arrhenius_activation_energy_eV_at_250_C": {"r²SCAN+rVV10": 2.29, "rev-vdW-DF2": 2.34, "optB88-vdW": 2.2, "HSE06-D3(BJ)": 2.31, "ωB97M-V": 2.1}, "log10_rate_constant_per_second": {"r²SCAN+rVV10": [-15.1, -9.8, -6.3], "rev-vdW-DF2": [-15.6, -10.3, -6.7], "optB88-vdW": [-14.0, -9.0, -5.6], "HSE06-D3(BJ)": [-15.2, -10.0, -6.4], "ωB97M-V": [-12.8, -8.0, -4.8], "spread": [2.8, 2.3, 1.9]}}, "log10_reverse_rate_constant_per_second": {"r²SCAN+rVV10": [8.3, 9.1, 9.7], "rev-vdW-DF2": [8.6, 9.3, 9.8], "optB88-vdW": [8.6, 9.3, 9.9], "HSE06-D3(BJ)": [7.7, 8.6, 9.3], "ωB97M-V": [7.2, 8.2, 8.9], "spread": [1.4, 1.1, 1.0]}, "desorption_of_its_by_product": "at once", "log10_chance_that_a_colliding_molecule_reacts_before_it_leaves": {"r²SCAN+rVV10": [-25.7, -21.9, -19.2], "rev-vdW-DF2": [-27.3, -23.1, -20.2], "optB88-vdW": [-22.4, -19.2, -16.9], "HSE06-D3(BJ)": [-25.9, -22.0, -19.3], "ωB97M-V": [-22.6, -19.3, -17.1], "spread": [4.9, 3.9, 3.3]}, "log10_rate_per_site_per_second_if_it_were_the_only_reaction": {"r²SCAN+rVV10": [-21.5, -17.7, -15.0], "rev-vdW-DF2": [-23.1, -18.9, -16.1], "optB88-vdW": [-18.2, -15.0, -12.8], "HSE06-D3(BJ)": [-21.7, -17.8, -15.2], "ωB97M-V": [-18.4, -15.2, -12.9], "spread": [4.9, 3.9, 3.3]}}]}}, "on_the_layer_with_one_molecule_missing": {"the_layer_alone": {"room_above_the_roomiest_site_Å": 3.3, "gap_eV": {"r²SCAN+rVV10": 3.75, "HSE06-D3(BJ)": 4.66}, "band_edges_from_the_vacuum_eV": {"r²SCAN+rVV10": {"highest_filled": -5.62, "lowest_empty": -1.87}, "HSE06-D3(BJ)": {"highest_filled": -6.15, "lowest_empty": -1.49}}, "dipole_e_Å": 0.26}, "binding": {"value": {"quantity": "adsorption energy of the whole precursor, which is negative where it binds", "eV": {"r²SCAN+rVV10": -0.78, "HSE06-D3(BJ)": -0.77, "optB88-vdW": -0.95, "rev-vdW-DF2": -0.64, "ωB97M-V": -0.85}, "agreement": "The slab's 5 methods with dispersion agree on the sign, and span 0.31 eV, or 40% of r²SCAN+rVV10's value."}, "held_by": "no bond or hydrogen bond, going by distances", "shortest_distances_Å": {"its O to the face's Hf": 3.16}, "height_of_its_Ru_above_the_undisturbed_layer's_highest_heavy_atom_Å": -0.8, "bader_charge_of_the_bound_molecule_e": -0.01}, "reactions": [{"sort": "loss of its CO to the gas", "equation": "Ru(tmm)(CO)₃ → Ru(tmm)(CO)₂* + CO", "outcome": "DFT converged a saddle, which in the learned potential leads from the whole precursor to the products. On the way in between the inhibitors, the potential found no hump that lay above both its own top of the reaction and a level 1.1 eV under the gas.", "doubts": ["Its by-product was started where a simple model of dispersion holds it well, so it may bind more strongly elsewhere on the surface."], "values": [{"quantity": "energy of the saddle, from the layer and the gas apart", "eV": {"r²SCAN+rVV10": 1.14, "HSE06-D3(BJ)": 1.11, "optB88-vdW": 0.84, "rev-vdW-DF2": 1.24, "ωB97M-V": 0.89}, "agreement": "The slab's 5 methods with dispersion agree on the sign, and span 0.40 eV, or 35% of r²SCAN+rVV10's value."}, {"quantity": "barrier, from the bound precursor to the saddle", "eV": {"r²SCAN+rVV10": 1.92, "HSE06-D3(BJ)": 1.88, "optB88-vdW": 1.79, "rev-vdW-DF2": 1.88, "ωB97M-V": 1.75}, "agreement": "The slab's 5 methods with dispersion span 0.17 eV, or 9% of r²SCAN+rVV10's value."}, {"quantity": "that top less the same reaction's on the clean face, each from its own reactants apart, in its own cell and at its own best site, which needn't be the same one", "eV": {"r²SCAN+rVV10": 0.51, "HSE06-D3(BJ)": 0.33, "optB88-vdW": 0.27, "rev-vdW-DF2": 0.34, "ωB97M-V": 0.14}, "agreement": "The slab's 5 methods with dispersion agree on the sign, and span 0.37 eV, or 73% of r²SCAN+rVV10's value."}, {"quantity": "reaction energy with all the products on the surface, from the layer and the gas apart", "eV": {"r²SCAN+rVV10": 0.81, "HSE06-D3(BJ)": 0.76, "optB88-vdW": 0.55, "rev-vdW-DF2": 0.97, "ωB97M-V": 0.47}, "agreement": "The slab's 5 methods with dispersion agree on the sign, and span 0.50 eV, or 62% of r²SCAN+rVV10's value."}, {"quantity": "reaction energy with its last product in the gas, from the layer and the gas apart", "eV": {"r²SCAN+rVV10": 0.97, "HSE06-D3(BJ)": 0.94, "optB88-vdW": 0.77, "rev-vdW-DF2": 1.11, "ωB97M-V": 0.64}, "agreement": "The slab's 5 methods with dispersion agree on the sign, and span 0.47 eV, or 48% of r²SCAN+rVV10's value."}], "states": [{"state": "the reaction's top", "energy_eV": 1.14, "lengths_Å": {"Ru150–F93": 2.67, "Ru150–C161": 2.84}, "height_of_its_Ru_above_the_undisturbed_layer's_highest_heavy_atom_Å": -1.4, "bonded_neighbours_Å": {"F93": "Hf55 1.96", "Ru150": "C163 1.87, C165 1.89, C152 2.07, C154 2.13, C151 2.24, C153 2.31", "C161": "O162 1.13"}, "bader_charges_e": {"F93": -0.74, "Ru150": 0.89, "C161": 1.14}, "gap_eV": {"r²SCAN+rVV10": 3.05, "HSE06-D3(BJ)": 3.94}, "dipole_e_Å": 0.0}, {"state": "the products on the surface", "energy_eV": 0.81, "lengths_Å": {"Ru150–F93": 2.28, "Ru150–C161": 5.22}, "height_of_its_Ru_above_the_undisturbed_layer's_highest_heavy_atom_Å": -1.7, "bonded_neighbours_Å": {"F93": "Hf55 1.97, Ru150 2.28", "Ru150": "C165 1.87, C163 1.88, C152 2.06, C154 2.14, C151 2.24, C153 2.25, F93 2.28", "C161": "O162 1.13"}, "bader_charges_e": {"F93": -0.75, "Ru150": 0.92, "C161": 1.21}, "gap_eV": {"r²SCAN+rVV10": 3.2, "HSE06-D3(BJ)": 4.12}, "dipole_e_Å": -0.19}, {"state": "the surface without what leaves", "energy_eV": 0.97, "lengths_Å": {"Ru150–F93": 2.29}, "height_of_its_Ru_above_the_undisturbed_layer's_highest_heavy_atom_Å": -1.7, "bonded_neighbours_Å": {"F93": "Hf55 1.98, Ru150 2.29", "Ru150": "C165 1.87, C163 1.88, C152 2.06, C154 2.14, C151 2.24, C153 2.25, F93 2.29"}, "bader_charges_e": {"F93": -0.75, "Ru150": 0.92}, "gap_eV": {"r²SCAN+rVV10": 3.23, "HSE06-D3(BJ)": 4.15}, "dipole_e_Å": -0.19}], "positions_Å": {"the reaction's top": "Hf55 4.56 5.38 17.05; F93 4.13 4.69 18.83; Ru150 4.82 3.93 21.30; C151 6.11 2.30 20.47; C152 5.45 2.00 21.70; C153 4.05 1.79 21.66; C154 5.88 2.84 22.79; H155 7.17 2.49 20.50; H156 5.73 1.89 19.54; H157 3.50 1.67 22.58; H158 3.61 1.35 20.77; H159 5.35 2.76 23.74; H160 6.93 3.10 22.87; C161 2.09 3.55 20.64; O162 1.25 3.22 21.33; C163 6.20 5.19 21.16; O164 7.19 5.78 21.24; C165 3.79 4.90 22.55; O166 3.28 5.42 23.44"}}, {"sort": "an attack at a lone pair of the inhibitor's S", "equation": "[C₄H₉S]* + Ru(tmm)(CO)₃ → [C₄H₉S]Ru(tmm)(CO)₂* + CO", "outcome": "DFT converged a saddle. On the way in between the inhibitors, the potential found no hump that lay above both its own top of the reaction and a level 1.1 eV under the gas.", "doubts": ["Some of these results are doubtful; see the notes after them."], "values": [{"quantity": "energy of the saddle, from the layer and the gas apart", "eV": {"r²SCAN+rVV10": 1.23, "HSE06-D3(BJ)": 1.23, "optB88-vdW": 0.93, "rev-vdW-DF2": 1.31, "ωB97M-V": 1.04}, "agreement": "The slab's 5 methods with dispersion agree on the sign, and span 0.38 eV, or 31% of r²SCAN+rVV10's value."}, {"quantity": "barrier, from the bound precursor to the saddle", "eV": {"r²SCAN+rVV10": 2.0, "HSE06-D3(BJ)": 2.0, "optB88-vdW": 1.88, "rev-vdW-DF2": 1.95, "ωB97M-V": 1.89}, "agreement": "The slab's 5 methods with dispersion span 0.12 eV, or 6% of r²SCAN+rVV10's value."}, {"quantity": "reaction energy with all the products on the surface, from the layer and the gas apart", "eV": {"r²SCAN+rVV10": 0.7, "HSE06-D3(BJ)": 0.6, "optB88-vdW": 0.51, "rev-vdW-DF2": 0.83, "ωB97M-V": 0.45}, "agreement": "The slab's 5 methods with dispersion agree on the sign, and span 0.38 eV, or 54% of r²SCAN+rVV10's value."}, {"quantity": "reaction energy with its last product in the gas, from the layer and the gas apart", "eV": {"r²SCAN+rVV10": 0.82, "HSE06-D3(BJ)": 0.71, "optB88-vdW": 0.64, "rev-vdW-DF2": 0.92, "ωB97M-V": 0.56}, "agreement": "The slab's 5 methods with dispersion agree on the sign, and span 0.36 eV, or 44% of r²SCAN+rVV10's value."}], "states": [{"state": "the reaction's top", "energy_eV": 1.23, "lengths_Å": {"Ru150–S112": 3.15, "Ru150–C161": 2.78}, "height_of_its_Ru_above_the_undisturbed_layer's_highest_heavy_atom_Å": -2.3, "bonded_neighbours_Å": {"S112": "C111 1.82, Hf70 2.64, Hf55 2.69", "Ru150": "C163 1.87, C165 1.89, C152 2.07, C154 2.14, C151 2.24, C153 2.31", "C161": "O162 1.13"}, "bader_charges_e": {"S112": -0.64, "Ru150": 0.84, "C161": 1.13}, "gap_eV": {"r²SCAN+rVV10": 2.74, "HSE06-D3(BJ)": 3.59}, "dipole_e_Å": 0.26}, {"state": "the products on the surface", "energy_eV": 0.7, "lengths_Å": {"Ru150–S112": 2.44, "Ru150–C161": 5.18}, "height_of_its_Ru_above_the_undisturbed_layer's_highest_heavy_atom_Å": -3.1, "bonded_neighbours_Å": {"S112": "C111 1.82, Ru150 2.44, Hf70 2.68, Hf55 2.72", "Ru150": "C163 1.88, C165 1.89, C152 2.07, C154 2.19, C151 2.24, C153 2.26, S112 2.44", "C161": "O162 1.13"}, "bader_charges_e": {"S112": -0.61, "Ru150": 0.83, "C161": 1.21}, "gap_eV": {"r²SCAN+rVV10": 3.6, "HSE06-D3(BJ)": 4.52}, "dipole_e_Å": 0.22}, {"state": "the surface without what leaves", "energy_eV": 0.82, "lengths_Å": {"Ru150–S112": 2.44}, "height_of_its_Ru_above_the_undisturbed_layer's_highest_heavy_atom_Å": -3.1, "bonded_neighbours_Å": {"S112": "C111 1.82, Ru150 2.44, Hf70 2.68, Hf55 2.72", "Ru150": "C163 1.88, C165 1.89, C152 2.07, C154 2.19, C151 2.24, C153 2.25, S112 2.44"}, "bader_charges_e": {"S112": -0.61, "Ru150": 0.83}, "gap_eV": {"r²SCAN+rVV10": 3.59, "HSE06-D3(BJ)": 4.5}, "dipole_e_Å": 0.23}], "notes_on_the_results": {"doubts": ["Its saddle wasn't followed down to the reactants and the products."]}}], "rates": {"celsius": [150, 250, 350], "gas_pressure_Pa": 10, "log10_collisions_with_a_site_per_second": [4.2, 4.2, 4.1], "the_whole_molecule": {"vibrations": "estimated", "entropy_of_adsorption_J_per_mol_K_at_250_C_and_1_bar": -184, "desorption": {"log10_prefactor_per_second_at_250_C": 17.6, "arrhenius_activation_energy_eV_at_250_C": {"r²SCAN+rVV10": 0.66, "rev-vdW-DF2": 0.52, "optB88-vdW": 0.83, "HSE06-D3(BJ)": 0.66, "ωB97M-V": 0.74}, "log10_rate_constant_per_second": {"r²SCAN+rVV10": [9.6, 11.2, 12.2], "rev-vdW-DF2": [11.3, 12.5, "at once"], "optB88-vdW": [7.6, 9.5, 10.8], "HSE06-D3(BJ)": [9.7, 11.2, 12.2], "ωB97M-V": [8.7, 10.4, 11.5], "spread": [3.7, 3.0, null]}}, "log10_share_of_sites_taken_if_it_did_not_react": {"r²SCAN+rVV10": [-5.4, -7.0, -8.0], "rev-vdW-DF2": [-7.1, -8.4, -9.2], "optB88-vdW": [-3.4, -5.4, -6.7], "HSE06-D3(BJ)": [-5.5, -7.1, -8.1], "ωB97M-V": [-4.5, -6.2, -7.4], "spread": [3.7, 3.0, 2.5]}}, "reactions": [{"equation": "Ru(tmm)(CO)₃ → Ru(tmm)(CO)₂* + CO", "vibrations": "estimated", "over_its_transition_state_from_the_bound_molecule": {"log10_prefactor_per_second_at_250_C": 12.9, "arrhenius_activation_energy_eV_at_250_C": {"r²SCAN+rVV10": 1.89, "rev-vdW-DF2": 1.85, "optB88-vdW": 1.76, "HSE06-D3(BJ)": 1.85, "ωB97M-V": 1.72}, "log10_rate_constant_per_second": {"r²SCAN+rVV10": [-9.5, -5.2, -2.3], "rev-vdW-DF2": [-9.1, -4.9, -2.0], "optB88-vdW": [-8.0, -4.0, -1.3], "HSE06-D3(BJ)": [-9.1, -4.9, -2.0], "ωB97M-V": [-7.5, -3.6, -0.9], "spread": [2.0, 1.6, 1.4]}}, "log10_reverse_rate_constant_per_second": {"r²SCAN+rVV10": [8.3, 9.1, 9.5], "rev-vdW-DF2": [8.9, 9.5, 9.9], "optB88-vdW": [8.8, 9.4, 9.8], "HSE06-D3(BJ)": [8.1, 8.8, 9.4], "ωB97M-V": [7.2, 8.1, 8.8], "spread": [1.7, 1.4, 1.1]}, "desorption_of_its_by_product": "at once", "log10_chance_that_a_colliding_molecule_reacts_before_it_leaves": {"r²SCAN+rVV10": [-19.2, -16.4, -14.5], "rev-vdW-DF2": [-20.4, -17.4, -15.3], "optB88-vdW": [-15.6, -13.5, -12.1], "HSE06-D3(BJ)": [-18.9, -16.2, -14.3], "ωB97M-V": [-16.2, -14.0, -12.5], "spread": [4.8, 3.9, 3.2]}, "log10_rate_per_site_per_second_if_it_were_the_only_reaction": {"r²SCAN+rVV10": [-14.9, -12.2, -10.4], "rev-vdW-DF2": [-16.2, -13.2, -11.2], "optB88-vdW": [-11.4, -9.3, -7.9], "HSE06-D3(BJ)": [-14.6, -12.0, -10.2], "ωB97M-V": [-12.0, -9.8, -8.4], "spread": [4.8, 3.9, 3.3]}}, {"equation": "[C₄H₉S]* + Ru(tmm)(CO)₃ → [C₄H₉S]Ru(tmm)(CO)₂* + CO, where the inhibitor's group is in square brackets", "vibrations": "estimated", "over_its_transition_state_from_the_bound_molecule": {"log10_prefactor_per_second_at_250_C": 12.9, "log10_rate_constant_per_second": {"r²SCAN+rVV10": [-10.6, -6.1, -3.0], "rev-vdW-DF2": [-9.9, -5.6, -2.6], "optB88-vdW": [-9.1, -4.9, -2.0], "HSE06-D3(BJ)": [-10.5, -6.0, -3.0], "ωB97M-V": [-9.3, -5.1, -2.2], "spread": [1.5, 1.2, 1.0]}}, "log10_rate_per_site_per_second_if_it_were_the_only_reaction": {"r²SCAN+rVV10": [-16.0, -13.1, -11.1], "rev-vdW-DF2": [-17.0, -13.9, -11.8], "optB88-vdW": [-12.5, -10.3, -8.7], "HSE06-D3(BJ)": [-16.0, -13.1, -11.1], "ωB97M-V": [-13.8, -11.3, -9.6], "spread": [4.5, 3.6, 3.1]}}]}}, "run_times": ["annealing of the layer with the learned potential PET-MAD and D3(BJ), 2 runs (149 to 162 atoms): 240 to 678 s each on 16 vCPUs (AMD EPYC, Intel Xeon).", "search for the precursor's poses on the layer with the learned potential PET-MAD and D3(BJ), 2 runs (166 to 179 atoms): 840 to 852 s each on 16 vCPUs (AMD EPYC).", "search for the precursor's reaction in the layer with the learned potential PET-MAD and D3(BJ), 4 runs (166 to 179 atoms): 2,734 to 4,270 s each on 16 vCPUs (AMD EPYC, Intel Xeon).", "r²SCAN+rVV10 relaxation of a molecule in the DFT code, with the learned potential PET-MAD choosing the steps, 2 runs (2 to 17 atoms): 12 to 77 s each on 8 vCPUs (AMD EPYC).", "r²SCAN+rVV10 single point of a molecule in the DFT code, with a search for lower electronic states, 2 runs (2 to 17 atoms): 19 to 88 s each on 8 vCPUs (AMD EPYC).", "r²SCAN+rVV10 relaxation, with the learned potential PET-MAD choosing the steps, 25 runs (149 to 179 atoms): 33 to 610 s each on 16 vCPUs (AMD EPYC, Intel Xeon).", "anneals by molecular dynamics, and relaxations with a learned potential, and not DFT, 6 runs (166 to 179 atoms): 52 to 184 s each on one shared H100.", "r²SCAN+rVV10 single point, with a search for lower electronic states, 18 runs (149 to 179 atoms): 256 to 1,335 s each on 16 vCPUs (AMD EPYC, Intel Xeon).", "r²SCAN+rVV10 search for a saddle in the DFT code, with the learned potential PET-MAD choosing the steps, 7 runs (166 to 179 atoms): 314 to 1,328 s each on 16 vCPUs (AMD EPYC, Intel Xeon).", "rev-vdW-DF2 single point, with a search for lower electronic states, 4 runs (149 to 179 atoms): 108 to 339 s each on 16 vCPUs (AMD EPYC, Intel Xeon).", "optB88-vdW single point, with a search for lower electronic states, 4 runs (149 to 179 atoms): 83 to 208 s each on 16 vCPUs (AMD EPYC).", "HSE06-D3(BJ) single point, with a search for lower electronic states, 4 runs (149 to 179 atoms): 568 to 1,790 s each on 16 vCPUs (AMD EPYC, Intel Xeon).", "a run of the DFT code that needed more memory, 4 runs (149 to 179 atoms): 1,241 to 31,090 s each on 16 vCPUs (AMD EPYC, Intel Xeon).", "ωB97M-V single point, with a search for lower electronic states, 3 runs (149 to 179 atoms): 1,309 to 4,558 s each on 32 vCPUs (AMD EPYC, Intel Xeon).", "rev-vdW-DF2 single point of a molecule in the DFT code, with a search for lower electronic states, 2 runs (2 to 17 atoms): 11 to 53 s each on 8 vCPUs (AMD EPYC, Intel Xeon).", "optB88-vdW single point of a molecule in the DFT code, with a search for lower electronic states, 2 runs (2 to 17 atoms): 10 to 62 s each on 8 vCPUs (AMD EPYC, Intel Xeon).", "HSE06-D3(BJ) single point of a molecule in the DFT code, with a search for lower electronic states (17 atoms): 12 s on one H100.", "ωB97M-V single point of a molecule in the DFT code, with a search for lower electronic states (17 atoms): 21 s on one H100.", "HSE06-D3(BJ) single point of a molecule in the DFT code, with a search for lower electronic states (2 atoms): 19 s on 8 vCPUs (Intel Xeon).", "ωB97M-V single point of a molecule in the DFT code, with a search for lower electronic states (2 atoms): 28 s on 8 vCPUs (AMD EPYC).", "rev-vdW-DF2 single points on 7 structures in the DFT code, with a search for lower electronic states, 2 runs (166 to 179 atoms): 1,836 to 2,564 s each on 16 vCPUs (Intel Xeon).", "optB88-vdW single points on 7 structures in the DFT code, with a search for lower electronic states, 2 runs (166 to 179 atoms): 1,505 to 2,014 s each on 16 vCPUs (AMD EPYC, Intel Xeon).", "HSE06-D3(BJ) single points on 7 structures in the DFT code, with a search for lower electronic states, 2 runs (166 to 179 atoms): 9,337 to 10,803 s each on 16 vCPUs (Intel Xeon).", "ωB97M-V single points on 7 structures in the DFT code, with a search for lower electronic states (179 atoms): 22,681 s on 16 vCPUs (AMD EPYC).", "ωB97M-V single points on 7 structures in the DFT code, with a search for lower electronic states (166 atoms): 8,702 s on 32 vCPUs (AMD EPYC).", "ωB97M-V single point, with a search for lower electronic states (166 atoms): 2,698 s on 16 vCPUs (AMD EPYC)."]}